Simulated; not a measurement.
{"material": "amorphous B₄₀Mo₃₄W₁₆Si₁₀", "nominal_atomic_percent": {"B": 40.0, "Mo": 34.0, "Si": 10.0, "W": 16.0}, "how_its_cells_were_made": "The learned potential PET-MAD-S 1.6 cooled 6 melts of about 100 atoms (starting temperature 4100 to 4500 K) at 110 to 120 K/ps, with its pressure corrected to DFT's, to 45% of their starting temperature, and then to 300 K in a few ps. VASP, in r²SCAN at one k-point, without spin, then relaxed each glass's atoms and volume at 0 K. So fast a quench leaves more disorder than a real glass has, and the composition may really crystallise or unmix.", "cells": 6, "density": {"method": "The volume that VASP's r²SCAN gave after the learned potential's quench.", "known_error": "Against 31 measured amorphous metals it was 3% high on average, and its root-mean-square error in a change was 9%.", "g_per_cm3": 9.81}, "resistivity": {"method": "Calculated by the Kubo–Greenwood formula, in r²SCAN without spin, by our plane-wave PAW DFT code, at 500 eV on a shifted 3×3×3 mesh. The formula's delta function is broadened to a half-width of 0.1 eV at 1/e of its height. The cells' conductivities are averaged over the axes and then over the cells. The structure is VASP's relaxed one, with no thermal motion, so the temperature enters only by the Fermi function. Spin–orbit coupling, localisation beyond the cell, and a real sample's impurities, voids and surfaces are left out.", "known_error": "It narrowly missed our bar on 93 measured amorphous metals with under 40% of Mn, Fe and Co. It was about 10% low on average, and the root-mean-square error of the logarithm was 26% (32% among films), against 53% for one constant. By a split made afterwards, the 71 that are based on transition metals give 21% against 28%, with 83% of clearly different pairs in the right order, where our bar is 85%. All ten that measure over 300 µΩ cm came out at 0.4 to 0.7 of that. Only one of the 93 held nitrogen, and none was a boride or phosphide of an early transition metal.", "numerical_tests": "In tests on other cells, a 4×4×4 mesh moved seven resistivities by −2 to +7%. In PBEsol, 200 atoms moved three glasses' by about 1%, and raised a better conductor's by 19%. Our own sum on VASP's matrix elements agreed within 3% in three cells, in r²SCAN and PBEsol.", "cautions": ["Some of these results are doubtful; see the notes after them."], "at_300_k_microohm_cm": 172.0, "its_standard_error_over_the_cells": 5.0, "by_cell_microohm_cm": {"1": 163.0, "2": 174.0, "3": 165.0, "4": 167.0, "5": 175.0, "6": 194.0}, "at_other_broadenings_microohm_cm": {"0.05 eV": 188.0, "0.2 eV": 163.0, "0.4 eV": 155.0}, "notes_on_the_results": {"cautions": ["In cells 1, 2 and 4, the program found no broadening at which the conductivity is level at 300 K.", "Among the checked alloys that were calculated at 100 to 200 µΩ cm, one constant did as well as this method (22%), so a small difference from another such alloy may not be real."]}}, "thermal_conductivity": {"method": "The electrons' part is from the same Kubo–Greenwood sums, in r²SCAN without spin, by our plane-wave PAW DFT code. The vibrations' part is by the harmonic theory of Allen and Feldman, in r²SCAN without spin, by our plane-wave PAW DFT code. That relaxed the atoms of cells 1 and 2 again, and found the force constants by perturbation theory, at 500 eV and Γ with the levels smeared by 0.2 eV. They were interpolated to 4×4×4 wavevectors, and the theory's delta function was given a standard deviation of 0.83 to 0.86 meV. The structure is frozen at every temperature. Anharmonicity and the long free paths of sound waves are left out.", "known_error": "It failed our check on 17 totals from laboratories, with a root-mean-square error of the logarithm of 44%, against 42% for a guess from one resistivity for all. Without one paper's three Fe–Sn films, whose values are indirect, those are 27 and 39%. By a split made afterwards, the seven non-magnetic ones, all bulk glasses of Zr or Pd, give 9 and 15%, but are too few to judge by. The electrons' part has the resistivity's error. In five non-magnetic glasses the vibrations' part was 0.4 to 0.8 of what the measured total leaves after the Wiedemann–Franz law. Only room temperature was compared.", "total_at_300_k_w_per_m_k": 4.76, "electrons_part_at_300_k_w_per_m_k": 4.21, "their_lorenz_number_v2_per_k2": 2.42e-08, "vibrations_part_at_300_k_w_per_m_k": 0.55, "total_by_temperature_w_per_m_k": {"100 K": 1.82, "150 K": 2.58, "200 K": 3.31, "250 K": 4.04, "300 K": 4.76, "400 K": 6.25, "500 K": 7.77, "600 K": 9.32}}, "thermopower": {"method": "The same Kubo–Greenwood sums, in r²SCAN without spin, by our plane-wave PAW DFT code.", "known_error": "It isn't converged in the mesh or the broadening, and halving or doubling that flipped its sign in about a third of 270 alloys. In three papers' nine glasses, eight of them based on Ca or Ga, its sign was right, and its root-mean-square error was 4 µV/K, against 6 for guessing zero. It didn't follow their changes with composition.", "at_300_k_microvolt_per_k": -1.0, "its_standard_error_over_the_cells": 3.0, "at_other_broadenings_microvolt_per_k": {"0.05 eV": 0.4, "0.2 eV": -2.5}}, "density_of_states": {"method": "Our sums over the same levels, in r²SCAN without spin, by our plane-wave PAW DFT code, each broadened by exp(−x²/s²) with s = 0.15 eV, and counting both spins.", "known_error": "It wasn't checked against measurements. A measured Sommerfeld coefficient is larger than the bare one, by the electrons' coupling to vibrations and spins.", "at_the_fermi_level_per_ev_and_atom": 0.42, "bare_sommerfeld_coefficient_mj_per_k2_and_mole_of_atoms": 0.99, "by_depth_below_the_fermi_level_per_ev_and_atom": {"0.5 eV": 0.45, "1 eV": 0.47, "1.5 eV": 0.52, "2 eV": 0.57, "2.5 eV": 0.63, "3 eV": 0.67, "3.5 eV": 0.66, "4 eV": 0.69, "4.5 eV": 0.65, "5 eV": 0.55, "5.5 eV": 0.46, "6 eV": 0.36, "6.5 eV": 0.3, "7 eV": 0.22, "7.5 eV": 0.21, "8 eV": 0.15}}, "thermodynamics": {"method": "Our harmonic sums over the modes of cells 1 and 2, in r²SCAN without spin, by our plane-wave PAW DFT code, at constant volume and with no part for electrons or spins.", "known_error": "They weren't checked against measurements. They leave out anharmonicity, expansion, the glass transition and the configurational entropy.", "heat_capacity_j_per_g_k": {"100 K": 0.132, "150 K": 0.19, "200 K": 0.231, "250 K": 0.261, "300 K": 0.283, "400 K": 0.31, "500 K": 0.326, "600 K": 0.336}, "vibrational_entropy_at_300_k_j_per_k_and_mole_of_atoms": 21.6, "zero_point_energy_mev_per_atom": 62.8}, "run_times": ["r²SCAN ground state and Kubo–Greenwood sums in our DFT code, 6 runs (100 atoms): 95 to 111 s each on 16 vCPUs (AMD EPYC).", "r²SCAN relaxation, perturbation theory and Allen–Feldman sums in our DFT code, 2 runs (100 atoms): 360 to 392 s each on 16 vCPUs (AMD EPYC)."]}